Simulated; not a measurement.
{"formula": "V2O5", "space_group": "Pmmn", "property": "point defect", "of": {"defect": "O vacancy", "site": ["O", "4e", 0.25, 0.1032, 0.4852]}, "method": {"name": "DD-RSH-CAM supercell at one k-point, with the atoms held where r²SCAN+rVV10 left them after a search in PBEsol, and corrected for its size", "program": "Our DFT code for the hybrid's energies, with VASP 6.6.1 for the search and the defect's orbitals, our DFT code for the band gap and the permittivities, and pydefect 0.10.1 for the correction", "known_error": "Seven anion vacancies' levels were 0.2 eV from measured ones on average. Those checks against measurement, and any on this hybrid's levels in the notes, took its energies from VASP, and weren't repeated with our DFT code's, which are used here."}, "notes": ["Only the nearest neighbours are listed, so longer bonds may be left out.", "The remaining notes are on the crystal's structure and ground state.", "A real form can lie above another if it is made at high pressure or temperature. DFT can also misrank two forms, as r²SCAN puts rutile above anatase, and hcp Co above bcc.", "In our tests on thirteen oxides of pentavalent V, the gap in r²SCAN was from 13% narrower than the measured one to 30% wider, and more often wider."], "caution": "Some of these results are doubtful; see the notes after them.", "structure": {"origin_choice": 2, "cell": {"a": 3.535, "b": 11.564, "c": 4.222}, "sites": [["V", "4e", 0.25, 0.1018, 0.1118], ["O", "2a", 0.25, 0.25, 1.0064], ["O", "4e", 0.25, 0.1032, 0.4852], ["O", "4e", 0.25, 0.5687, 0.9962]], "relaxed_in": "r²SCAN+rVV10", "starting_structure": "a measured one from the Crystallography Open Database"}, "values": {"host_band_gap_eV": 4.48, "stable_charges": [2, 1, 0], "further_charges_may_be_stable": true, "transition_levels": [{"charges": "+2/+1", "above_valence_band_eV": 1.86, "below_conduction_band_eV": 2.62}, {"charges": "+1/0", "above_valence_band_eV": null, "below_conduction_band_eV": null}]}, "ground_state": {"method": "r²SCAN+rVV10", "program": "our DFT code", "energy_above_hull_meV_per_atom": 13, "magnetic_order": "none"}, "notes_on_the_results": {"notes": ["Charges from +2 to 0 were calculated, in a supercell of 112 atoms whose images lie 11.0 Å apart. There, at one mean-value k-point, away from Γ, VASP relaxed six defect structures with PBEsol, and then, with r²SCAN+rVV10, the best at each charge that the defect held. A relaxation stops, often at its first step in the second functional, once it is predicted to gain under 4 meV more in the first or 8 meV in the second, and that gain is counted. One that runs out of steps may have up to 50 meV left. The size correction (after Kumagai and Oba) uses a static permittivity of 5 to 27 by axis. Of three sites it is on the one that is lowest at a charge of +2, by 0.05 and 2.22 eV in PBEsol. Its other charges were started only there, and on another site its levels may differ.", "VASP then ran DD-RSH-CAM on two of the defect's structures and on the perfect cell, with the atoms held. Those are the states that were stable in r²SCAN or might become so, and the hybrid hasn't tested any other charge. The valence-band top is the perfect cell's highest level, moved by r²SCAN's step from its k-point to the true top, and the gap of 4.5 eV is DD-RSH-CAM's by our DFT code. DD-RSH-CAM's share of exact exchange falls from 100% at short range to 19% at long range, which is the inverse of the crystal's electronic permittivity, and is half way between at 0.4 Å. Where a band edge is made of d levels whose shell isn't full, DD-RSH-CAM's gap can be far too wide: by 1 to 3 eV in the monoxides from MnO to NiO (Liu et al., 2020, J. Phys.: Condens. Matter 32, 015502). In our tests it is 0.7 eV too wide in TiO₂, whose shell is empty, and in LiCoO₂, whose cobalt has no moment, it is 6.5 eV where HSE06 gives 4.2. Our DFT code then ran each of VASP's DD-RSH-CAM supercells again, with its own PAW files, starting from VASP's spins, and sought no other spin. The hybrid's energies and forces, the potentials for its size corrections and the perfect cell's levels are all our DFT code's. VASP's runs give only the shapes and heights of the defect's orbitals, which decide whether a state counts, and the atoms' shares of the spin.", "As the Fermi level rises through the gap, the defect's charge goes from +2 to +1, then 0. (+2/+1) lies 1.86 eV above the valence-band top and 2.62 eV below the conduction-band bottom. (+1/0) isn't settled: at a charge of 0, a further electron may well be held like the one before it, but this method can't show by how much. It isn't known whether the defect can turn negative.", "Counting from the valence-band top, the study from r²SCAN+rVV10's energies, in HSE06's gap of 3.3 eV, has (+2/+1) at 2.47 eV; (+1/0) not settled. That puts (+2/+1) 0.79 eV below HSE06's conduction-band bottom. That study's energy at a charge of +1 isn't plain r²SCAN's, whose self-interaction tends to spread a carrier. The trapped electron's energy is taken from its orbital, as calculated in the same structure without that carrier.", "At a charge of +2, one V atom nearby moves 1.0 Å away from the site, and then has 5 O at 1.71 to 1.99 Å. At a charge of +1, with one unpaired electron and 72% of the atoms' spin on one V, one V atom nearby moves 1.0 Å away from the site, and then has 5 O at 1.67 to 2.00 Å.", "At a charge of +1, DD-RSH-CAM leaves a force of 6.5 eV/Å, net of any in the perfect cell, on an atom, so that state might gain up to some tenths of an eV by relaxing. With self-interaction taken out, the study in r²SCAN traps an electron 0.79 eV from the conduction-band bottom, at a charge of +1. Methods can differ by half an eV or more on such a carrier, even on one structure.", "The remaining notes are on the crystal's structure and ground state.", "The crystal lies 13 meV per atom above another structure of this formula, one from our own calculations in space group P4/n."]}, "run_times": {"this_property": ["Our DFT code, r²SCAN DFPT permittivity and Born charges with their ground state (14 atoms, 100 k-points, further k-points of its own for the field's response): 11 s on 16 vCPUs (AMD EPYC).", "Our DFT code, RPA@r²SCAN dielectric matrix at one q-point with its ground state (14 atoms, 4 k-points, 720 empty bands, 150 eV screening cutoff): 13 s on 16 vCPUs (AMD EPYC).", "Our DFT code, DD-RSH-CAM single point (14 atoms, 64 k-points): 43 s on 16 vCPUs (AMD EPYC).", "Our DFT code, DD-RSH-CAM's screened stand-in single point with band energies (14 atoms, 64 k-points, bands at 3 k-points): 58 s on 16 vCPUs (AMD EPYC).", "Our DFT code, r²SCAN single point, 2 runs (14 atoms): 7 s (48 k-points) and 10 s (224 k-points) on 4 vCPUs.", "Our DFT code, r²SCAN single point with band energies (14 atoms, 48 k-points, bands at 97 k-points): 6 s on 16 vCPUs (AMD EPYC).", "Our DFT code, r²SCAN single point with band energies, 3 runs (14 atoms): from 6 s (48 k-points, bands at 8 k-points) to 9 s (48 k-points, bands at 31 k-points) on 4 vCPUs (Intel Xeon), summing to 23 s.", "Our DFT code, HSE06 single point with band energies (14 atoms, 64 k-points, bands at 3 k-points): 33 s on 16 vCPUs (AMD EPYC).", "Our DFT code, r²SCAN DFPT Γ-point phonons, permittivity and Born charges with their ground state (14 atoms, 100 k-points, further k-points of its own for the field's response): 23 s on 16 vCPUs (AMD EPYC).", "pydefect, finite-size charge corrections, 16 runs: 2 to 8 s each on 4 vCPUs, summing to 60 s.", "Our DFT code, DD-RSH-CAM single point of a supercell, 3 runs (1 k-point): from 6.5 min (111 atoms) to 23 min (111 atoms, spin-polarised) on 4 vCPUs (Intel Xeon), summing to 38 min.", "Its runs, timed or not, include those on the perfect crystal, and the semilocal search for the defect's structures."]}}